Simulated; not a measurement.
{"formula": "BaCaBiAmO6", "space_group": "P-1", "property": "electric field gradients and quadrupole couplings", "method": {"name": "r²SCAN", "program": "dft", "known_error": "In our tests on 74 crystals, none a known magnet or with a U, 83 quadrupole couplings lay typically 10% from the measured ones, but small ones can be far off, and in four salts with nearly degenerate d orbitals Fe's Mössbauer splittings were mostly 1.6 to 3 times too large."}, "notes": ["The gradients are for atoms at rest. Vzz is the tensor's principal value of largest size. A coupling is the size of eQVzz/h, for the isotope's tabulated quadrupole moment Q (Stone, IAEA, INDC(NDS)-0833, 2021, and for Bi arXiv:2503.19488). A site's number counts its element's sites in the structure's order. The gradients are calculated with harder PAW data than usual, which can change the gradients at elements other than Bi by about a tenth.", "Spin–orbit coupling is left out, which can move the gradients at and beside Bi and Am. In our tests it moved some heavy elements' by next to nothing, and Bi's in Bi₂Se₃ by over half.", "The gradients are those of the magnetic state, whose order, uneven filling of the orbitals or slight distortion can give a site a gradient or an asymmetry that the structure's symmetry forbids. Where it makes a site's atoms differ, the largest is given. An NQR line leaves out the hyperfine field of that order, which would split it.", "The remaining notes are on the crystal's structure and ground state.", "Nearly all the compounds of Am from which the hull is built are copies of like elements' compounds, so a missing competing phase is likelier than usual.", "A partly filled 5f shell has several states in r²SCAN, and a calculation can end in one that is up to 0.1 eV per atom above the lowest, with another gap and another ranking of the magnetic orders. In our tests against measurement, r²SCAN bound trivalent americium too weakly, by about 0.8 eV for each Am atom, and tetravalent by 0.4. So it can make americium divalent where it really isn't.", "The ground state's moments on americium are the spins alone, without the orbital moments that spin–orbit coupling brings. In trivalent americium, the usual kind, the orbital moment cancels the spin, so americium may really have no moment.", "r²SCAN puts the filled 5f levels of americium too high and the empty ones too low, so the real gap may be much wider than r²SCAN's, as it was by 1.5 to 2 eV in our tests of three dioxides.", "With spin–orbit coupling a gap in r²SCAN is usually too narrow, so it needn't be nearer the real one than the gap without.", "r²SCAN can choose the wrong magnetic order, or give one to a crystal that really has none."], "caution": "Some of these results are doubtful; see the notes after them.", "values": {"sites": {"Ba": {"Vzz_1e21_V_per_m2": -8.88, "asymmetry": 0.89, "isotope": "137Ba", "quadrupole_coupling_size_MHz": 50.7, "highest_NQR_line_MHz": 28.5}, "Ca": {"Vzz_1e21_V_per_m2": -4.79, "asymmetry": 0.21, "isotope": "43Ca", "quadrupole_coupling_size_MHz": 4.73, "highest_NQR_line_MHz": 1.01}, "Bi1": {"Vzz_1e21_V_per_m2": -5.89, "asymmetry": 0.19, "Vzz_axis": "at 23° to its shortest bond (to O)", "isotope": "209Bi", "quadrupole_coupling_size_MHz": 60.1, "highest_NQR_line_MHz": 9.99}, "Bi2": {"Vzz_1e21_V_per_m2": -5.61, "asymmetry": 0.67, "Vzz_axis": "at 22° to its shortest bond (to O)", "isotope": "209Bi", "quadrupole_coupling_size_MHz": 57.2, "highest_NQR_line_MHz": 9.18}, "Am1": {"Vzz_1e21_V_per_m2": null}, "Am2": {"Vzz_1e21_V_per_m2": null}, "O1": {"Vzz_1e21_V_per_m2": 5.33, "asymmetry": 0.12, "isotope": "17O", "quadrupole_coupling_size_MHz": 3.3, "highest_NQR_line_MHz": 0.987}, "O2": {"Vzz_1e21_V_per_m2": 6.2, "asymmetry": 0.18, "isotope": "17O", "quadrupole_coupling_size_MHz": 3.84, "highest_NQR_line_MHz": 1.15}, "O3": {"Vzz_1e21_V_per_m2": 6.08, "asymmetry": 0.15, "isotope": "17O", "quadrupole_coupling_size_MHz": 3.76, "highest_NQR_line_MHz": 1.12}, "O4": {"Vzz_1e21_V_per_m2": 5.38, "asymmetry": 0.1, "isotope": "17O", "quadrupole_coupling_size_MHz": 3.33, "highest_NQR_line_MHz": 0.997}, "O5": {"Vzz_1e21_V_per_m2": 5.44, "asymmetry": 0.09, "isotope": "17O", "quadrupole_coupling_size_MHz": 3.36, "highest_NQR_line_MHz": 1.01}, "O6": {"Vzz_1e21_V_per_m2": 5.57, "asymmetry": 0.14, "isotope": "17O", "quadrupole_coupling_size_MHz": 3.45, "highest_NQR_line_MHz": 1.03}}}, "structure": {"cell": {"a": 6.014, "b": 6.063, "c": 8.666, "alpha": 89.98, "beta": 90.28, "gamma": 90.39}, "sites": [["Ba", "2i", 0.008, 0.5301, 0.7501], ["Ca", "2i", 0.5066, 0.0286, 0.751], ["Bi", "1a", 0, 0, 0], ["Bi", "1h", 0.5, 0.5, 0.5], ["Am", "1b", 0, 0, 0.5], ["Am", "1e", 0.5, 0.5, 0], ["O", "2i", 0.1047, -0.0088, 0.2598], ["O", "2i", 0.2024, 0.3175, 0.9853], ["O", "2i", 0.1815, 0.2963, 0.5223], ["O", "2i", 0.3223, 0.8007, 0.9365], ["O", "2i", 0.2984, 0.8201, 0.5644], ["O", "2i", 0.4428, 0.58, 0.2403]], "relaxed_in": "r²SCAN", "starting_structure": "a guess, made by putting other elements into another crystal's structure, with its cell estimated from like compounds, by learned potentials and a fit to DFT's volumes"}, "ground_state": {"method": "r²SCAN", "program": "dft", "energy_above_hull_meV_per_atom": 62, "magnetic_order": "antiferromagnetic"}, "notes_on_the_results": {"notes": ["In 10²¹ V/m², Vzz comes out as −11.0 (asymmetry 0.04) at Am1 and −9.67 (asymmetry 0.29) at Am2. That isn't given as a value, since the f shell may be partly filled, and this calculation can't be relied on for which of its orbitals are filled.", "By Löwdin's projections, Bi1's p orbital along the axis of Vzz holds 0.54 electrons, and the two across it 0.54 each on average; Bi2's p orbital along the axis of Vzz holds 0.54 electrons, and the two across it 0.54 each on average. These counts move charge from anions to cations, so they compare only between sites with like neighbours, and to about 0.03 electron. In our tests an imbalance of under 0.2 electron followed the gradient poorly.", "Where the asymmetry is near 1, Vzz's sign and axis say little.", "The remaining notes are on the crystal's structure and ground state.", "The ground state's band edges weren't searched for again with spin–orbit coupling, so its gap with that may be too wide."]}, "run_times": {"this_property": ["r²SCAN single point with electric field gradients (40 atoms, 54 k-points, spin-polarised, 800 eV cutoff): 5.2 min on 16 vCPUs (Intel Xeon).", "r²SCAN single point (40 atoms, 54 k-points, spin-polarised): 75 s on 16 vCPUs (Intel Xeon).", "Together these used 1.7 vCPU-hours."]}}